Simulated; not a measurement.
{"material": "amorphous Ta₇₅Ba₂₅ oxide", "family": "amorphous high-κ oxides", "design": {"base": "Ta", "second": "Ba", "second_percent": 25, "third": null, "third_percent": 0, "fourth": null, "fourth_percent": 0, "nitrogen": 0}, "nominal_atomic_percent": {"Ba": 8.0, "O": 68.0, "Ta": 24.0}, "method": "One cell of this glass, which learned potentials quenched from the melt and DFT then relaxed. One cell's values scatter about the glass's. Springs kept the hot anions from pairing. So fast a quench leaves more disorder than a real glass has, and the composition may really crystallise or unmix. VASP then calculated the cells in r²SCAN+rVV10 at one k-point, without spin. A cell counts as relaxed if no force is over 0.15 eV/Å. A learned potential proposes how the ions follow a strain or a field, and directions in which it slides are pinned. That can leave one cell's modulus a fifth too high. The moduli are Voigt's averages, an upper bound. Neighbours are counted within 1.32 times the cation's usual distance to its three nearest anions, and their means are over the cations. The mean bond length averages each kind of bond's median. The formation energy is from the elements' crystals and molecules, whose runs had their own cutoff and k-meshes, with no correction. The electrons' responses are plain r²SCAN's. The spectrum is of independent electrons on a finer mesh, with the empty bands raised by HSE06's shift. Tauc's line is fitted where α is 30,000 to 200,000 per cm, and no gap is given where it ends well below the cells' lowest transitions. The index is at 633 nm, from ε∞ in a finite field, with that spectrum's dispersion.", "check_against_measurements": {"summary": "Against measurements on dense films and bulk glasses of oxides and oxynitrides, this method's mean error, and its root-mean-square error in a change, were: density 1% low and 5% (45 cases); Young's modulus 18% low and 21% (29 cases); index 1% high and 3% (34 cases); dielectric constant κ 3% low and 37% (76 cases); Tauc gap 13% low and 23% (31 cases, and 1 with no value). Over amorphous materials of all sorts, they were 1% high and 2% for 50 bond lengths, and 1% high and 13% for 53 coordination numbers. No formation energy or thermal conductivity was compared.", "properties": {"density": {"bar": "met", "least_change_taken_as_resolved": "12%"}, "Young's modulus": {"bar": "missed, with an error in a change of 21% (23% among films), against a bar of 11% and 64% for predicting no change", "least_change_taken_as_resolved": "26%"}, "refractive index": {"bar": "missed, with an error in a change of 4.1% among films, against a bar of 3.5% and 19% for predicting no change", "least_change_taken_as_resolved": "7%"}, "dielectric constant κ": {"bar": "missed, with an error in a change of 37% (45% among films), against a bar of 15% and 90% for predicting no change", "least_change_taken_as_resolved": "57%"}, "Tauc gap": {"bar": "missed, with an error in a change of 23%, against a bar of 9% and 39% for predicting no change", "least_change_taken_as_resolved": "26%"}, "mean bond length": {"bar": "missed, with an error in a change of 2.7% among films, against a bar of 2% and 22% for predicting no change", "least_change_taken_as_resolved": "4%"}, "mean coordination number": {"bar": "missed, with an error in a change of 13% (15% among films), against a bar of 10% and 69% for predicting no change", "least_change_taken_as_resolved": "17%"}}}, "atoms_in_the_cell": {"Ba": 8, "O": 68, "Ta": 24}, "density_g_per_cm3": 6.741, "youngs_modulus_gpa": 61.301, "mean_coordination": 6.062, "mean_bond_length_angstrom": 2.214, "formation_energy_ev_per_atom": -3.134, "static_dielectric_constant": 13.922, "refractive_index": 1.945, "tauc_gap_ev": 4.951, "bulk_modulus_gpa": 53.726, "shear_modulus_gpa": 23.4, "electronic_dielectric_constant": 3.654, "hse06_gap_between_levels_at_gamma_ev": 4.985, "failures": [], "structure_from_the_learned_potential": {"cubic_cell_side_angstrom": 11.725, "positions_angstrom": {"Ba": [[10.284, 1.835, 10.902], [7.158, 6.2, 5.635], [2.695, 7.978, 6.848], [5.849, 0.305, 0.23], [3.165, 2.788, 1.971], [4.603, 4.542, 8.858], [7.082, 10.391, 5.095], [3.487, 8.095, 11.103]], "O": [[10.607, 4.744, 4.528], [5.865, 8.863, 0.834], [5.915, 0.491, 6.831], [10.694, 6.321, 1.285], [10.304, 0.686, 5.088], [1.763, 10.818, 4.486], [4.121, 2.867, 6.766], [7.556, 8.94, 10.54], [0.177, 4.985, 8.234], [9.899, 3.98, 1.179], [1.307, 4.354, 5.888], [1.012, 8.936, 10.913], [10.359, 9.682, 9.616], [3.126, 2.186, 4.606], [2.406, 6.527, 9.055], [8.819, 4.173, 10.25], [3.907, 6.641, 2.085], [11.471, 2.279, 3.042], [2.331, 3.995, 10.158], [5.62, 6.584, 10.649], [4.944, 9.388, 6.529], [1.639, 6.282, 11.644], [8.872, 8.303, 5.116], [6.724, 2.678, 8.528], [3.979, 5.487, 6.422], [8.454, 0.443, 6.767], [11.349, 0.438, 8.688], [9.009, 8.311, 7.892], [0.923, 4.818, 2.564], [10.036, 0.484, 1.488], [1.955, 0.06, 9.889], [1.953, 2.115, 8.427], [1.322, 7.67, 2.023], [1.499, 10.748, 1.907], [2.114, 6.995, 4.578], [11.423, 4.192, 10.736], [3.469, 0.02, 7.172], [4.364, 11.424, 4.518], [5.932, 2.003, 4.687], [7.033, 10.164, 7.948], [3.95, 9.239, 2.65], [6.697, 6.643, 1.631], [7.943, 0.632, 3.372], [10.859, 10.854, 3.363], [1.241, 10.086, 8.144], [0.096, 8.903, 5.325], [9.05, 2.883, 3.311], [9.236, 4.585, 7.048], [1.255, 2.056, 0.159], [3.862, 0.314, 1.903], [4.07, 9.561, 9.147], [8.421, 11.587, 9.607], [10.405, 10.414, 6.643], [3.334, 4.699, 3.758], [4.017, 1.994, 11.082], [5.784, 0.202, 9.338], [10.935, 2.722, 6.686], [6.12, 8.071, 4.036], [10.89, 6.643, 6.457], [6.807, 4.469, 3.837], [10.828, 9.09, 1.047], [11.588, 11.402, 11.374], [11.176, 6.656, 10.52], [6.961, 5.31, 8.19], [8.545, 6.507, 11.244], [9.123, 2.072, 8.42], [6.178, 2.508, 1.759], [0.622, 0.476, 6.365]], "Ta": [[2.238, 6.241, 3.0], [9.746, 1.063, 3.303], [0.358, 10.323, 9.834], [2.323, 2.023, 10.437], [5.375, 7.819, 2.414], [7.293, 0.843, 8.288], [1.736, 0.351, 7.903], [0.21, 7.502, 0.502], [3.117, 4.105, 5.554], [8.188, 3.995, 8.496], [11.171, 4.683, 6.512], [6.933, 7.36, 11.599], [7.039, 2.756, 3.337], [11.447, 10.776, 1.429], [4.481, 1.301, 5.643], [10.027, 5.256, 11.444], [3.172, 10.838, 3.098], [8.465, 9.672, 9.14], [11.715, 10.763, 5.105], [10.174, 8.386, 6.341], [10.933, 4.023, 2.845], [1.129, 5.447, 9.88], [5.006, 10.54, 7.948], [10.299, 1.021, 7.13]]}}, "structure_relaxed_by_dft": {"cubic_cell_side_angstrom": 11.716, "positions_angstrom": {"Ba": [[10.284, 1.807, 10.874], [7.153, 6.229, 5.644], [2.695, 7.945, 6.872], [5.817, 0.3, 0.23], [3.217, 2.854, 1.956], [4.604, 4.542, 8.887], [7.085, 10.399, 5.053], [3.45, 8.07, 11.116]], "O": [[10.632, 4.799, 4.511], [5.861, 8.854, 0.814], [5.909, 0.482, 6.82], [10.743, 6.124, 1.4], [10.35, 0.738, 5.065], [1.78, 10.886, 4.464], [4.128, 2.851, 6.774], [7.558, 8.928, 10.517], [0.102, 4.976, 8.268], [9.72, 3.909, 1.154], [1.322, 4.38, 5.926], [0.976, 8.882, 10.95], [10.365, 9.627, 9.58], [3.135, 2.206, 4.6], [2.37, 6.513, 9.07], [8.805, 4.159, 10.198], [3.897, 6.632, 2.072], [11.417, 2.385, 2.931], [2.304, 3.977, 10.151], [5.589, 6.578, 10.616], [4.954, 9.353, 6.55], [1.612, 6.252, 11.661], [8.905, 8.294, 5.058], [6.718, 2.677, 8.469], [3.996, 5.488, 6.453], [8.464, 0.442, 6.726], [11.348, 0.407, 8.674], [8.988, 8.303, 7.836], [0.972, 4.799, 2.599], [10.036, 0.479, 1.47], [1.961, 0.045, 9.904], [1.936, 2.092, 8.441], [1.317, 7.645, 2.041], [1.472, 10.708, 1.893], [2.111, 7.005, 4.605], [11.411, 4.158, 10.787], [3.473, 0.015, 7.153], [4.38, 11.408, 4.484], [5.95, 1.987, 4.69], [7.043, 10.18, 7.92], [3.955, 9.248, 2.603], [6.665, 6.623, 1.617], [7.975, 0.712, 3.356], [10.85, 10.886, 3.351], [1.275, 10.052, 8.157], [0.13, 8.93, 5.312], [9.045, 2.963, 3.377], [9.21, 4.572, 6.975], [1.26, 2.033, 0.181], [3.826, 0.35, 1.882], [4.066, 9.59, 9.177], [8.459, 11.571, 9.568], [10.398, 10.431, 6.615], [3.387, 4.723, 3.794], [4.032, 2.017, 11.08], [5.812, 0.196, 9.334], [10.959, 2.729, 6.678], [6.105, 8.075, 4.038], [10.924, 6.655, 6.46], [6.75, 4.472, 3.868], [10.76, 9.023, 1.098], [11.56, 11.359, 11.354], [11.123, 6.629, 10.585], [6.949, 5.32, 8.174], [8.545, 6.511, 11.296], [9.123, 2.07, 8.388], [6.181, 2.506, 1.746], [0.627, 0.477, 6.375]], "Ta": [[2.25, 6.223, 3.035], [9.797, 1.147, 3.277], [0.365, 10.274, 9.845], [2.326, 2.003, 10.445], [5.365, 7.808, 2.41], [7.311, 0.837, 8.257], [1.741, 0.322, 7.912], [0.161, 7.449, 0.564], [3.132, 4.1, 5.58], [8.173, 3.99, 8.44], [11.167, 4.68, 6.504], [6.904, 7.357, 11.571], [7.048, 2.771, 3.332], [11.405, 10.735, 1.424], [4.484, 1.285, 5.626], [9.958, 5.187, 11.452], [3.16, 10.843, 3.065], [8.473, 9.65, 9.11], [0.008, 10.792, 5.081], [10.19, 8.391, 6.306], [10.875, 4.162, 2.778], [1.095, 5.427, 9.903], [5.01, 10.538, 7.947], [10.308, 1.016, 7.113]]}}, "run_times": ["melt and quench on the learned potential PET-MAD-S 1.6 (with VASP's single points, to correct its pressure), 6 runs (100 atoms): 7,286 to 10,994 s each on 4 vCPUs (AMD EPYC).", "r²SCAN+rVV10 relaxation in VASP, 6 runs (100 atoms): 743 to 3,714 s each on 16 vCPUs (AMD EPYC, Intel Xeon).", "r²SCAN response to a field in VASP, 4 runs (100 atoms): 1,160 to 3,795 s each on 16 vCPUs (AMD EPYC, Intel Xeon).", "r²SCAN+rVV10 force constants in VASP, 4 runs (100 atoms): 911 to 1,500 s each on 16 vCPUs (AMD EPYC, Intel Xeon).", "r²SCAN+rVV10 elastic constants in VASP, 6 runs (100 atoms): 842 to 1,855 s each on 16 vCPUs (AMD EPYC, Intel Xeon).", "HSE06 levels in VASP, 4 runs (100 atoms): 293 to 529 s each on 16 vCPUs (AMD EPYC, Intel Xeon).", "r²SCAN optical spectrum in VASP, 4 runs (100 atoms): 1,030 to 1,357 s each on 16 vCPUs (AMD EPYC)."]}